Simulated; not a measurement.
{"step": "HfH(cyclo[CCHCHCHCH])CpCl* → Hf(cyclo[CCHCHCHCH])CpCl* + H*", "abbreviations": {"Cp": "cyclopentadienyl, C5H5"}, "face": "HfN(100)", "about": "Part of a network of reactions for the thermal atomic layer deposition of HfN on itself. The slab was cut from the crystal at rev-vdW-DF2's lattice (a = 4.529 Å), and is 6.9 Å thick, with its lowest 50% of atoms held and Hf and N outermost. In rev-vdW-DF2 it had the lowest surface energy of 6 endings with the film's own formula, of 6 low-index faces that aren't polar, each in its smallest cell. In rev-vdW-DF2's tests of this slab with Cl, CO and an adatom, a finer k-mesh than the energies' moved an energy of adsorption by up to 0.02 eV (1.1%), a wider cell (where the site was the same) by 0.01 eV (0.6%), and more held layers by 0.07 eV (3.0%), where the percentages are of those energies' mean size. Its low work function can bring the program's warning of density in the vacuum, but 7.5 Å more vacuum moved the energies of NH₃, NH₂ and Br by at most 0.001 eV (0.1% of their binding). Vibrations are taken on a rigid slab, so by the reduced mass the stretch of a bond to one of its N, other than H's, can be a quarter or more too low.", "method": "Plane-wave PAW DFT in our DFT code. rev-vdW-DF2 made the structures and vibrations, from starts that learned potentials proposed, and r²SCAN+rVV10, optB88-vdW and RPBE are single points on those structures. optB88-vdW is close kin to rev-vdW-DF2, so their agreement shows little, and RPBE has no dispersion, so it binds large fragments too weakly. A star marks what is adsorbed. Each fragment is alone in its cell on a clean face, where a film that grows is crowded and rough. Energies are electronic, with no zero-point energy unless they say so. The slab is Hf60N60, with its lowest 60 atoms held, in a cell of 1.54 nm² by 25 Å, with a dipole correction. Its k-mesh is 2×2 shifted for structures and 3×3 shifted for energies, which are extrapolated from a Gaussian smearing of 0.2 eV. Each energy had a search for lower electronic states. rev-vdW-DF2's also tested for a magnet, and the other methods have spin only where it found one. Wavenumbers are with the slab held still, so by the reduced mass the stretch of a bond to one of its atoms is too low, by up to about half where that atom is much the lighter. Reactants and products are each at their lowest found, and apart, from runs that aren't among those timed here. Atoms count as bonded within 1.22 times the sum of their covalent radii plus 0.1 Å, and hollows of different stacking aren't told apart.", "search": "The learned potential PET-MAD began 18 scans and 40 guesses with the bonds half made, and refined the lowest, which it also tried at 24 other places. Another learned potential climbed from 32 copies of the lowest tops. DFT tried 3 of the lowest paths, and a lower one may exist. Moves between sites and conformers are taken to be faster than the step. One calculator jumped between all these structures, which is the likely cause of any warning on its trajectory's energy.", "known_errors": ["Against 15 barriers of small molecules on Ru, Rh, Ir and NiAl, derived from measurements (three are those of functionals that match molecular beams, one of them RPBE), the mean absolute error was 0.41 eV (46% of the mean size) in rev-vdW-DF2, 0.50 (55%) in r²SCAN+rVV10, 0.35 (39%) in optB88-vdW and 0.16 (18%) in RPBE. On average rev-vdW-DF2 put the 7 from the gas 0.56 eV (77%) too low, the 5 splittings on the surface 0.29 eV (31%) too low and the 3 recombinations 0.28 eV (22%) too high. In rev-vdW-DF2, 29 differences between them of over 0.2 eV (0.87 on average) were 58% off, and 86% had the right sign. So rev-vdW-DF2 missed our pass mark (0.2 eV and 25%, with differences under 50% off and 85% right in sign). RPBE met it. Trends between faces are barely tested. No measured case had a halogen, a precursor or a large ligand, or was on Mo or a silicide.", "In all 26 whole reactions that were checked against tabulated enthalpies (of metal halides, carbonyls and RuO₄), all four methods put the way from the gaseous precursor to the film too far uphill, by a mean 1.6 to 1.9 eV a molecule (47% to 57% of the mean size). Their spread doesn't show this error, and how it's shared among the steps is unknown.", "A random 162 steps were searched again on PET-MAD alone, about three times as hard and from another seed. In rev-vdW-DF2 its top was over 0.1 eV lower (about 14% of a typical barrier) in 24, and that much higher in 11. Only 10 of the lower ones were converged saddles that lead to the products, and those were at most 0.5 eV lower.", "As a test of the program alone, VASP made r²SCAN+rVV10 single points on the same structures for 1099 steps of smaller fragments without spin. Its barriers differed from our DFT code's by a mean 0.004 eV (0.6% of their mean size), and by at most 0.03."], "outcome": "The top is a saddle that was converged on DFT's forces, with a negative curvature along its mode. DFT relaxations from its two sides gave the structures before and after it. Those could stop at 0.05 eV/Å, so either may be a shelf and no true minimum.", "top_above_the_reactants_eV": {"rev-vdW-DF2": 0.78, "r²SCAN+rVV10": 0.81, "optB88-vdW": 0.77, "RPBE": 0.69, "range": "0.12 eV, 16% of their mean size (0.04 eV without RPBE)"}, "reaction_energy_eV": {"rev-vdW-DF2": 0.47, "r²SCAN+rVV10": 0.41, "optB88-vdW": 0.44, "RPBE": 0.4, "range": "0.07 eV, 16% of their mean size (0.06 eV without RPBE)", "signs": "agree"}, "rates": {"about": "By transition-state theory, at kT/h over the highest in free energy of the top and the two sides, with no tunnelling, diffusion or count of equivalent paths. Where two fragments meet, a constant is per site, and is to be multiplied by both coverages. The adsorbate's atoms vibrate harmonically on a rigid slab, with imaginary modes and those under 50 cm⁻¹ raised to that, which understates the entropy of what is loosely bound.", "°C": [200, 300, 400], "forward": {"rev-vdW-DF2_zero_point_change_to_the_top_eV": -0.07, "rev-vdW-DF2_prefactor_over_the_top_at_300_°C_per_s": "1.1e+13", "log10_rate_constant_per_s": {"rev-vdW-DF2": [5.4, 6.8, 7.8], "r²SCAN+rVV10": [5.1, 6.5, 7.6], "optB88-vdW": [5.5, 6.9, 7.9], "RPBE": [6.4, 7.6, 8.5], "range": [1.3, 1.1, 0.9], "range_without_RPBE": [0.4, 0.4, 0.3]}}, "backward": {"rev-vdW-DF2_zero_point_change_to_the_top_eV": 0.0, "rev-vdW-DF2_prefactor_over_the_top_at_300_°C_per_s": "6.8e+12", "log10_rate_constant_per_s": {"rev-vdW-DF2": [9.5, 10.1, 10.5], "r²SCAN+rVV10": [8.5, 9.3, 9.8], "optB88-vdW": [9.3, 9.9, 10.4], "RPBE": [9.8, 10.3, 10.7], "range": [1.3, 1.0, 0.9], "range_without_RPBE": [1.0, 0.8, 0.7]}}}, "in_rev-vdW-DF2": {"apart": {"HfH(cyclo[CCHCHCHCH])CpCl*": "Hf to 4 Hf and 1 N; C to 1 Hf; Cl to 1 Hf; H to 1 Hf", "Hf(cyclo[CCHCHCHCH])CpCl*": "Hf to 4 Hf and 1 N; C to 1 Hf (×2); Cl to 1 Hf", "H*": "H to 1 Hf"}, "along_the_path": {"before": {"eV_against_the_top_on_the_structures_mesh": -0.77, "parting_Hf1–H22_Å": 1.96, "bonded": "Hf to 4 Hf and 1 N; C to 1 Hf; Cl to 1 Hf; H to 1 Hf"}, "top": {"eV_against_the_top_on_the_structures_mesh": 0.0, "parting_Hf1–H22_Å": 3.14, "bonded": "Hf to 4 Hf and 1 N; C to 1 Hf; Cl to 1 Hf; H to 1 Hf"}, "after": {"eV_against_the_top_on_the_structures_mesh": -0.47, "parting_Hf1–H22_Å": 4.81, "bonded": "Hf to 4 Hf and 1 N; C to 1 Hf (×3); Cl to 1 Hf; H to 1 Hf"}}, "at_the_top": {"bonds_to_the_slab_Å": {"Hf1–N(s)": [2.26], "Hf1–Hf(s)": [3.12, 3.17, 3.32, 3.42], "C12–Hf(s)": [2.34], "Cl21–Hf(s)": [2.56], "H22–Hf(s)": [1.99]}, "own_bonds_Å": {"Hf1–C2": 2.53, "Hf1–C4": 2.52, "C2–C4": 1.42, "Hf1–C6": 2.48, "C4–C6": 1.43, "Hf1–C8": 2.48, "C6–C8": 1.42, "Hf1–C10": 2.52, "C2–C10": 1.42, "C8–C10": 1.42, "Hf1–C12": 2.31, "C12–C13": 1.46, "C13–C15": 1.41, "C15–C17": 1.42, "C12–C19": 1.46, "C17–C19": 1.42, "Hf1–Cl21": 2.52}, "bader_charge_e": -1.32, "bader_charges_e": {"Hf1": 1.73, "C2": -0.14, "C4": -0.2, "C6": -0.18, "C8": -0.15, "C10": -0.14, "C12": -0.67, "C13": -0.16, "C15": -0.11, "C17": -0.13, "C19": -0.18, "Cl21": -0.71}, "work_function_eV": {"clean": 2.87, "with_it": 3.3}, "d_band_centre_of_the_bonded_atoms_when_clean_eV": 1.44, "largest_move_of_a_slab_atom_Å": 0.22, "wavenumbers_cm-1": "274i 41 52 66 67 76 110 128 135 143 172 210 216 219 259 269 276 293 324 590 594 601 637 703 729 747 768 771 775 808 814 823 826 828 837 856 876 988 989 995 1013 1036 1041 1050 1084 1104 1111 1231 1236 1243 1318 1346 1352 1382 1387 1413 1417 3048 3069 3082 3096 3097 3126 3134 3147 3156", "structure_Å": "Hf1 0.00 0.00 2.28; C2 -0.56 -1.42 4.30; H3 0.10 -2.25 4.56; C4 -1.67 -1.49 3.43; H5 -2.08 -2.40 2.98; C6 -2.24 -0.18 3.34; H7 -3.13 0.10 2.80; C8 -1.46 0.68 4.17; H9 -1.62 1.75 4.29; C10 -0.43 -0.08 4.76; H11 0.35 0.30 5.42; C12 1.15 2.00 2.30; C13 2.58 2.18 2.53; H14 3.28 1.35 2.63; C15 2.87 3.53 2.83; H16 3.85 3.91 3.14; C17 1.67 4.26 2.76; H18 1.54 5.31 3.03; C19 0.63 3.36 2.42; H20 -0.44 3.58 2.45; Cl21 2.11 -1.35 2.54; H22 -2.17 2.18 1.65; Hf(s) -2.00 1.01 0.04; Hf(s) 1.16 1.75 -0.02; Hf(s) -1.22 -2.18 -0.05; Hf(s) 1.93 -1.41 -0.02; N(s) -0.02 -0.20 0.03"}}, "notes": ["Whatever has over nine atoms other than H is in a wider cell than the rest. Each energy is taken against its own cell's clean slab."], "run_times": ["a search for a fragment's poses with the learned potential PET-MAD (142 atoms): 949 s on 16 vCPUs (AMD EPYC).", "a search for a step's saddles with the learned potential PET-MAD (142 atoms): 1,331 s on 16 vCPUs (Intel Xeon).", "rev-vdW-DF2 search for a saddle and its ends in our DFT code, with the learned potential PET-MAD choosing the steps, 2 runs (142 atoms): 3,690 to 4,310 s each on 16 vCPUs (Intel Xeon).", "rev-vdW-DF2 relaxation of a slab in our DFT code (120 atoms): 125 s on 16 vCPUs (AMD EPYC).", "a run of our DFT code that needed more memory, 2 runs (120 to 142 atoms): 1,107 to 1,207 s each on 16 vCPUs (Intel Xeon).", "rev-vdW-DF2 single point on a slab in our DFT code, with a search for lower electronic states, 2 runs (120 to 142 atoms): 673 to 928 s each on 32 vCPUs (AMD EPYC).", "r²SCAN+rVV10 single point on a slab in our DFT code, with a search for lower electronic states, 2 runs (120 to 142 atoms): 482 to 899 s each on 16 vCPUs (AMD EPYC, Intel Xeon).", "optB88-vdW single point on a slab in our DFT code, with a search for lower electronic states, 2 runs (120 to 142 atoms): 219 to 291 s each on 16 vCPUs (AMD EPYC).", "RPBE single point on a slab in our DFT code, with a search for lower electronic states, 2 runs (120 to 142 atoms): 162 to 620 s each on 16 vCPUs (AMD EPYC, Intel Xeon).", "rev-vdW-DF2 single point on a slab in our DFT code, with a search for lower electronic states (120 atoms): 70 s on 16 vCPUs (AMD EPYC).", "searches for saddles and their ends with a learned potential, and not DFT (142 atoms): 19 s on one shared H100.", "rev-vdW-DF2 force constants of an adsorbate by finite differences in our DFT code, 4 runs (142 atoms): 1,442 to 4,357 s each on 16 vCPUs (AMD EPYC, Intel Xeon)."]}